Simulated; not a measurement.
{"formula": "MnBr4", "space_group": "C2/c", "property": "relaxed structure and formation energy", "method": {"name": "r²SCAN+U+rVV10 (U = 1.7 eV on Mn)", "program": "dft", "known_error": "On oxides and halides with a U in our tests, it missed measured formation enthalpies by 0.03 eV per atom and volumes by 2% on average. Its competing phases and elements may have used any of our builds. Put on one zero, their energies agreed within 0.13 meV per atom in nine of ten, but about one magnetic run in fifty ended in another state."}, "notes": ["A learned potential took the relaxation's first steps, and DFT finished it. No distortion of lower symmetry was looked for, except any that an order of spins or orbitals brings, so the crystal may be unstable against one.", "The hull is built from a list of measured and predicted phases of these elements, in the same method. Most of those were relaxed by a learned potential and then loosely by DFT, which in a few left the potential's cell as it was.", "The energies of the metals with a U, and of O₂, F₂ and Cl₂, each have a shift that is fitted to measured formation enthalpies.", "The states at the Fermi level are averaged over about 0.1 eV.", "A label such as Br1 counts that element's sites, in the structure's order.", "The formation energy is relative to Mn's fitted energy and solid Br₂.", "r²SCAN+U+rVV10 can choose the wrong magnetic order, or give one to a crystal that really has none."], "caution": "Some of these results are doubtful; see the notes after them.", "values": {"formation_energy_eV_per_atom": -0.588, "energy_above_hull_meV_per_atom": 167, "band_gap_eV": 0.0, "states_at_fermi_level_per_eV_per_atom": 0.42, "unenhanced_sommerfeld_coefficient_mJ_per_K2_per_mol_of_atoms": 0.98, "density_g_per_cm3": 4.54, "volume_Å3_per_atom": 27.39, "magnetic_order": "ferromagnetic", "kind_of_order_is_decided_in_this_method": false, "net_moment_μB_per_formula_unit": 3.0, "dimensions_of_bonding": 1, "is_polar": false, "nearest_neighbours_Å": {"Mn–Br": 2.4}, "neighbours": {"Mn": "6 Br (2 at 2.40, 2 at 2.50 and 2 at 2.58 Å) [MnBr₆ octahedron, angles 85 to 95°]", "Br1": "2 Mn at 2.50 and 2.58 Å (95° apart)", "Br2": "1 Mn at 2.40 Å"}, "shortest_distances_of_other_pairs_Å": {"Mn–Mn": 3.76}, "lowest_mixture_of_other_formulas": [{"formula": "MnBr2", "space_group": "P-3m1", "share_of_atoms": 0.6, "formation_energy_eV_per_atom": -1.259, "structure_is_from": "the Materials Project"}, {"formula": "Br2", "share_of_atoms": 0.4}], "energy_above_that_mixture_meV_per_atom": 167}, "structure": {"cell": {"a": 11.561, "b": 7.459, "c": 6.355, "beta": 91.62}, "sites": [["Mn", "4e", 0, 0.1349, 0.25], ["Br", "8f", 0.1217, 0.1144, 0.931], ["Br", "8f", 0.1257, 0.3631, 0.3929]], "relaxed_in": "r²SCAN+U+rVV10 (U = 1.7 eV on Mn)", "before_relaxation": {"source": "a calculated one, made by putting other elements into a structure from the Materials Project or the Crystallography Open Database and relaxing it with the learned potential PET-OMat", "space_group": "C2/c", "cell": {"a": 13.167, "b": 7.962, "c": 6.31, "beta": 90.63}, "sites": [["Mn", "4e", 0, 0.1312, 0.25], ["Br", "8f", 0.1038, 0.1035, 0.9296], ["Br", "8f", 0.113, 0.3313, 0.3849]]}}, "notes_on_the_results": {"notes": ["Through its 6 Br, Mn shares edges with 2 Mn.", "The strongest bonds, judged by their lengths, form chains, and the shortest contact between those is Br–Br at 3.57 Å.", "Another structure of this formula, one built by analogy with a form of TcBr₄, in space group Pbca, lies 11 meV per atom below the crystal. That structure has a formation energy of −0.600 eV per atom and 27.6 Å³ per atom, and is listed with 40 atoms in its primitive cell. On its own mesh of k-points, that structure's gap is 0.2 eV in r²SCAN+U+rVV10 (a full calculation may find another magnetic order, and a gap that differs by about 1 eV).", "Occupations of the d shells' natural orbitals, out of 1 for each spin, with U = 1.7 eV on Mn: Mn, majority 1.00 × 3, 0.79 × 2 and minority 0.25, 0.23, 0.08, 0.07 × 2.", "The electrons with a U may settle in several states, and this is the lowest that a search found in this cell.", "The crystal comes out as a metal with its U, which suits insulators: a U favours moments, and an order of charges or orbitals that would open a gap can be missed."]}, "run_times": {"relaxation_and_ground_state": ["r²SCAN+U+rVV10 single point, 11 runs (10 atoms, spin-polarised): from 5 s (24 k-points, light settings) to 21 s (30 k-points) on 4 vCPUs, summing to 2.3 min.", "r²SCAN+U+rVV10 single point (10 atoms, 24 k-points, spin-polarised, light settings): 3 s on 16 vCPUs (AMD EPYC).", "r²SCAN+U+rVV10 search for the lowest filling of the orbitals, 2 runs (10 atoms, spin-polarised, light settings): 12 s (9 k-points) and 32 s (12 k-points) on 4 vCPUs.", "r²SCAN+U+rVV10 relaxation, 2 runs (spin-polarised): 6 s (10 atoms, 50 k-points, 11 steps) and 7 s (40 atoms, 40 k-points, 8 steps) on one H100 GPU.", "r²SCAN+U+rVV10 relaxation (10 atoms, 144 k-points, spin-polarised, 8 steps): 2.8 min on 4 vCPUs (Intel Xeon Platinum 8259CL).", "r²SCAN+U+rVV10 relaxation, 3 runs (spin-polarised, 2 steps): from 16 s (10 atoms, 360 k-points) to 2.4 min (40 atoms, 96 k-points) on 16 vCPUs, summing to 3.0 min.", "r²SCAN+U+rVV10 single point, 19 runs (spin-polarised, light settings): from 6 s (10 atoms, 96 k-points) to 27 s (20 atoms, 72 k-points) on 16 vCPUs, summing to 4.8 min.", "r²SCAN+U+rVV10 relaxation, 2 runs (20 atoms, spin-polarised): 70 s (90 k-points, 7 steps) and 1.8 min (192 k-points, 2 steps) on 16 vCPUs (Intel Xeon).", "r²SCAN+U+rVV10 single point with band energies (10 atoms, 384 k-points, bands at 216 k-points, spin-polarised): 22 s on 16 vCPUs (AMD EPYC).", "r²SCAN+U+rVV10 single point with band energies (10 atoms, 384 k-points, bands at 43 k-points, spin-polarised): 76 s on 4 vCPUs (Intel Xeon 6975P-C).", "Together these used 3.5 vCPU-hours and 13 s of an H100."]}}